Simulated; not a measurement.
{"formula": "Y2Al", "space_group": "Pnma", "property": "surface energy and work function", "of": {"face": "(1 0 0)", "termination": "Y, with Y at 1.05 Å and Al at 1.20 Å beneath it as cut"}, "method": {"name": "r²SCAN on a slab", "program": "dft", "known_error": "In our r²SCAN tests, work functions were 0.2 eV too low on average and up to 0.7 (37 faces of 16 crystals), and five elements' mean surface energies within 21% of measurement; compounds' are untested."}, "notes": ["The surface stress is rough: in our test on one face of a metal, it went from 0.8 to 1.9 N/m with the mesh and the thickness.", "The cut breaks 20.6 Y–Y (3.41 to 3.81 Å) and 16.5 Y–Al (3.15 to 3.48 Å) bonds per nm², for the two new faces together.", "The slab is bare and stoichiometric. A learned potential (PET-OMat) chose its cut and starting positions, from which r²SCAN relaxed it. A reconstruction may have been missed, and no other thickness was tried."], "values": {"surface_energy_J_per_m2": 1.26, "work_function_eV": 2.8, "tensile_surface_stress_averaged_over_directions_N_per_m": 1.0, "outer_atoms_move_out_from_slab_middle_A": {"Y": -0.17}}, "structure": {"cell": {"a": 6.617, "b": 5.105, "c": 9.503}, "sites": [["Y", "4c", 0.0285, 0.25, 0.2068], ["Y", "4c", 0.1867, 0.25, 0.5721], ["Al", "4c", 0.2102, 0.25, 0.8946]], "relaxed_in": "r²SCAN", "starting_structure": "a calculated one from the Materials Project", "slab": {"atoms": 24, "thickness_A": 13.2, "surface_cell": {"a": 5.1, "b": 9.5, "gamma": 90.0}}}, "ground_state": {"method": "r²SCAN", "program": "dft", "energy_above_hull_meV_per_atom": 0, "magnetic_order": "none"}, "notes_on_the_results": {"notes": ["Another cut of this face gives 1.2 J/m², as the mean of its two sides.", "Another cut of this face gives 1.24 J/m², as the mean of its two sides."]}, "run_times": {"this_property": ["The learned potential PET-OMat, first guess at the structure, which DFT may not use (12 atoms): 10 s on 4 vCPUs (AMD EPYC).", "The learned potential PET-OMat, screening and relaxations of candidate slabs, 3 runs (at most 112 atoms): from 41 s (1 face) to 4.7 min (14 faces) on 16 vCPUs, summing to 6.2 min.", "r²SCAN relaxation in a fixed cell (24 atoms, 32 k-points, cell with vacuum, 6 steps): 85 s on 4 vCPUs (AMD EPYC 9R45).", "r²SCAN relaxation in a fixed cell, 6 runs (cell with vacuum): from 18 s (24 atoms, 48 k-points, 5 steps) to 2.3 min (48 atoms, 16 k-points, 6 steps) on 16 vCPUs, summing to 5.5 min.", "r²SCAN single point, 2 runs: 27 s (12 atoms, 660 k-points) and 54 s (24 atoms, 55 k-points, cell with vacuum) on 4 vCPUs (AMD EPYC 9R45).", "r²SCAN single point, 9 runs: from 8 s (12 atoms, 693 k-points) to 65 s (48 atoms, 36 k-points, cell with vacuum) on 16 vCPUs (AMD EPYC), summing to 3.4 min.", "Together these used 4.2 vCPU-hours.", "These runs were for 7 cuts of its faces together."]}}